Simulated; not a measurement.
{"formula": "GaS", "space_group": "P6_3/mmc", "property": "point defect", "of": {"defect": "P on S's site"}, "method": {"name": "r²SCAN+rVV10 supercell at one k-point, searched from several starting structures in PBEsol, corrected for its size, and set against HSE06's band edges", "program": "VASP 6.6.1, with our DFT code for the band edges and the permittivity, and pydefect 0.10.1 for the correction", "known_error": "Twenty-four acceptors' levels were 0.26 eV from measured ones on average, and mostly too deep; formation energies were 0.5 eV off for Schottky and Frenkel pairs, nearly all in halides, and a like calculation of neutral oxygen vacancies was 0.8 eV off."}, "notes": ["Charges from +1 to −1 were calculated, in a supercell of 56 atoms whose images lie 9.5 Å apart. There, at one mean-value k-point, away from Γ, VASP relaxed seven defect structures with PBEsol, and then, with r²SCAN+rVV10, the best at each charge that the defect held. A relaxation stops, often at its first step in the second functional, once it is predicted to gain under 4 meV more in the first or 8 meV in the second, and that gain is counted. One that runs out of steps may have up to 50 meV left. The size correction (after Kumagai and Oba) uses a static permittivity of 5.4 to 9.5 by axis.", "The remaining notes are on the crystal's structure and ground state.", "The gap in r²SCAN+rVV10 is typically 20 to 30% too narrow, by our tests."], "caution": "Some of these results are doubtful; see the notes after them.", "values": {"host_band_gap_eV": 2.4, "stable_charges": [0, -1], "transition_levels": [{"charges": "0/-1", "above_valence_band_eV": 0.53, "below_conduction_band_eV": 1.87}], "formation_energy_with_fermi_level_at_valence_band_top_eV": {"+1": 2.18, "0": 1.5, "-1": 2.03}, "formation_energy_with_fermi_level_in_mid_gap_eV": 0.83, "growth_for_these_energies": {"favours_the_defect": "most", "chemical_potentials_from_elements_at_0_K_eV": {"P": -0.47, "S": -0.98}, "in_equilibrium_with": ["solid GaP from the Materials Project"]}, "unpaired_electrons": {"0": 1, "-1": 0}, "capture_of_a_carrier": {"charge_before": 0, "captures": "electron", "zero_phonon_line_eV": 1.87, "relaxation_energy_eV": 0.34, "mean_phonon_energy_meV": 25, "huang_rhys_factor": 13.6, "classical_barrier_to_nonradiative_capture_eV": 1.76, "emission_peak_if_radiative_eV": 1.54, "emission_width_at_300_K_eV": 0.32}}, "structure": {"cell": {"a": 3.581, "c": 15.507}, "sites": [["Ga", "4e", 0, 0, 0.1714], ["S", "4f", "1/3", "2/3", 0.1024]], "relaxed_in": "r²SCAN+rVV10", "starting_structure": "a calculated one from the Materials Project"}, "ground_state": {"method": "r²SCAN+rVV10", "program": "our DFT code", "energy_above_hull_meV_per_atom": 0, "magnetic_order": "none"}, "notes_on_the_results": {"notes": ["Aligned by the mean electrostatic potential, HSE06's valence-band top lies 0.28 eV below r²SCAN+rVV10's, and its conduction-band bottom 0.21 eV above r²SCAN+rVV10's, whose gap is 1.91 eV with the supercell's settings. Unless it is said below, a deep level stays put while those edges move, so its depth changes by that edge's shift.", "At a charge of −1, it has 3 Ga at 2.31 Å, where S had 3 Ga at 2.33 Å. At a charge of 0, with one unpaired electron and 42% of the atoms' spin on one P, it has 3 Ga at 2.30 Å, where S had 3 Ga at 2.33 Å.", "At a charge of 0 the defect can capture an electron from the conduction-band bottom, which frees 1.87 eV. The atoms then move, by 3.3 amu^½ Å in mass-weighted distance, and give 0.34 eV to phonons, so the emission peaks at 1.54 eV. Of that relaxation, 0.08 eV is the correction for the cell's size, mostly for the ions' polarisation beyond it. The motion and its forces are only those within the cell. By the forces that set off that motion, the phonons' mean energy is 25 meV, and so the Huang–Rhys factor is 14. That makes the band 0.21 eV wide at half its height in the cold, and 0.32 eV at 300 K. The two states' parabolas cross 1.8 eV up, which is the classical barrier to capture without light. Any error in HSE06's gap passes into these energies. Stiff modes rule the phonons' mean energy, so the Huang–Rhys factor is a lower bound. In our tests in GaN, this method's emission peaks were 0.15 to 0.9 eV too low.", "With the Fermi level less than 0.37 eV below the conduction-band bottom its energy is below zero, so it would form until it had pushed the Fermi level back.", "At a charge of +1, where it isn't stable, the last carriers may be the band's own, which only so small a cell holds near the defect. Only the nearest neighbours are listed, so longer bonds may be left out."]}, "run_times": {"this_property": ["Our DFT code, r²SCAN single point, 2 runs (8 atoms): 4 s (98 k-points) and 6 s (363 k-points) on 4 vCPUs (Intel Xeon 6975P-C).", "Our DFT code, r²SCAN single point with band energies, 5 runs (8 atoms): from 4 s (98 k-points, bands at 17 k-points) to 8 s (98 k-points, bands at 15 k-points) on 4 vCPUs, summing to 27 s.", "Our DFT code, HSE06 single point with band energies, 2 runs (8 atoms, 98 k-points): 15 s (bands at 1 k-point) and 34 s (bands at 2 k-points) on 16 vCPUs.", "Our DFT code, r²SCAN DFPT Γ-point phonons, permittivity and Born charges with their ground state (8 atoms, 128 k-points, 128-point k-mesh for the density and further k-points of its own for the field's response): 15 s on 16 vCPUs (AMD EPYC).", "pydefect, finite-size charge corrections, 8 runs: 1 to 2 s each on 4 vCPUs, summing to 15 s.", "Its runs, timed or not, include those on the perfect crystal, and any on an element, but not those behind its hull of competing phases."]}}